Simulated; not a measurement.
{"material": "amorphous SiO₂/largely crystalline HfO₂ with an oxide layer of La", "family": "dipole layers between amorphous silica and largely crystalline hafnia", "design": {"dopant": "La", "codopant": null, "share": 50}, "added_cations_1e14_per_cm2": {"La": 7.26}, "method": "Learned potentials made this structure. NEP89 quenched the two films, and PET-MAD relaxed them, and then, with every mass set to 25 u, melted the middle of the stack at 5000 K, held it at 3200 K for 4.5 ps, cooled it to 1400 K in 9 ps and then to 100 K, and relaxed it. r²SCAN at 500 eV (PAW, Γ point, dipole correction) then relaxed it for up to 12 steps, towards 0.12 eV/Å. Atoms tagged 0 stayed where the potentials put them, and those tagged 2 moved as one body. The undoped stacks' and crystalline oxides' values were calculated beforehand in the DFT code, with the same PAW files. A threshold shift is the vacuum step of a blank, which is the same stack with a layer of HfO₂, less this stack's.", "check_against_measurements": "This method missed its check: for six elements, differences between mean shifts were 0.32 V off, where 0.25 was allowed and predicting no change gives 0.44. That supports a large change's direction, and not its size. The other quantities are unchecked.", "limits": "There is no silicon channel, gate metal or fixed charge, and the layer was put at the interface by hand. The potentials have no explicit long-range electrostatics. PET-MAD's energies favour large dipoles more than r²SCAN's do, so it probably exaggerates differences between layers. The slab's free faces can set its gap. The melt's height is fixed by an assumed volume for each oxide, which the added thickness mostly repeats.", "note": "This is one small glass. Its step scatters from glass to glass by 0.6 to 1.2 V, depending on the layer, so only the mean of many is a prediction. A state's shares are as the DFT code divides it among the atoms, and another division would give other shares.", "zero_of_the_shifts": "The blank only adds HfO₂ to HfO₂, which should shift nothing, yet its vacuum step lies 0.26 ± 0.05 V from that of the stack with no layer, for an unknown cause. So the zero of these shifts is unsure by about that much, and those from the blank were mostly more negative than the measured ones.", "threshold_shift_of_all_cells_V": {"mean": -0.573, "standard_error": 0.06, "cells": 127, "mean_from_the_stack_with_no_layer": -0.309}, "r2SCAN": {"vacuum_step_hafnia_less_silica_eV": -0.59, "slab_gap_eV": 4.327, "highest_filled_state_shares": {"O": 0.96, "Si": 0.0, "Hf": 0.04, "La": 0.0}, "lowest_empty_state_shares": {"O": 0.44, "Si": 0.01, "Hf": 0.22, "La": 0.33}, "threshold_shift_V": -1.054, "largest_force_left_eV_per_angstrom": 0.626, "dopants": {"La": {"effective_coordination_number": 4.58, "oxygen_bond_angstrom": 2.395, "share_of_its_oxygens_on_Si": 0.33, "share_of_its_oxygens_on_Hf": 0.67}}, "Si_O_Si_bridges": 42, "oxygens_on_one_Si": 12, "O_O_bonds": 0}, "structure_from_the_learned_potentials": {"cell_angstrom": [10.5, 10.5, 30.0], "elements": "O O O O O O Si Si Si O O O Si O Si Si Si Si O O O O O Si O O O Si O O Si O O O Si O O O Si O O Si O O O O O Si Si O Si O O O O O Si O O Si O Si O Si Si Si O O Si O O O O Hf Hf O Hf Hf O O Hf O O O Hf O O O O O O O Hf O Hf O O O O O Hf Hf O O O Hf Hf Hf O Hf O Hf O O O Hf O Hf O O O O O Hf O O O O O Hf O O Hf O Hf O O O Hf O O Hf Hf O O O O O La La La O La O La La O La O O O O O La", "tags": "11001100000011010001100001110101101101101100000100001011100001010101011112222112122221212122212121222122211211112112121221211112221211111111221211111111111111111111", "positions_angstrom": [[0.965, 4.276, 10.968], [3.246, 5.486, 10.753], [2.245, 6.961, 6.194], [9.739, 0.756, 5.408], [3.768, 0.554, 9.762], [9.288, 8.136, 11.904], [4.377, 3.445, 6.976], [8.325, 4.834, 6.756], [2.793, 5.748, 7.122], [3.972, 4.904, 6.343], [1.731, 2.239, 9.046], [9.006, 8.667, 5.735], [5.577, 9.852, 14.093], [4.43, 9.206, 13.07], [6.05, 4.673, 8.984], [7.242, 0.346, 11.765], [5.438, 9.182, 6.812], [8.047, 7.608, 6.532], [8.058, 1.578, 7.178], [3.345, 2.933, 10.942], [4.125, 7.821, 10.891], [2.16, 9.079, 7.945], [0.265, 2.458, 6.984], [9.608, 6.411, 8.767], [4.755, 3.789, 8.536], [6.946, 3.82, 10.013], [2.346, 7.666, 12.99], [9.98, 9.55, 11.461], [3.973, 8.956, 6.136], [9.001, 3.605, 11.623], [6.451, 1.424, 7.056], [7.01, 1.932, 11.963], [2.649, 4.451, 12.99], [10.213, 9.863, 7.615], [10.048, 4.868, 11.474], [1.77, 0.962, 11.408], [1.187, 9.284, 5.537], [5.622, 6.078, 9.682], [2.758, 3.832, 14.484], [9.506, 5.06, 7.868], [9.402, 5.901, 10.313], [2.532, 4.24, 11.42], [5.422, 9.258, 8.455], [1.712, 4.614, 7.594], [3.032, 2.526, 6.862], [6.487, 8.022, 6.406], [5.645, 2.652, 6.344], [4.047, 6.541, 9.889], [9.346, 2.083, 6.318], [3.34, 6.514, 8.435], [2.411, 8.58, 6.409], [6.914, 4.845, 7.603], [6.944, 9.99, 13.134], [8.411, 7.38, 8.141], [0.363, 9.415, 10.083], [8.743, 0.102, 11.23], [2.625, 1.62, 10.263], [0.404, 7.352, 8.538], [8.251, 6.157, 5.819], [1.647, 2.975, 7.616], [6.047, 0.08, 6.252], [3.875, 7.723, 12.561], [5.942, 1.275, 8.589], [7.371, 3.449, 11.533], [10.173, 9.781, 5.994], [5.26, 0.072, 9.415], [8.738, 3.546, 5.834], [6.148, 10.248, 10.725], [0.667, 8.96, 8.558], [6.642, 4.516, 12.477], [0.309, 9.833, 12.808], [4.973, 0.796, 14.481], [5.21, 6.956, 19.871], [1.996, 4.47, 23.06], [8.993, 4.464, 23.066], [0.244, 0.328, 22.768], [0.249, 7.053, 24.162], [6.765, 7.933, 20.58], [3.372, 4.74, 18.628], [7.247, 5.579, 22.781], [0.096, 0.29, 19.95], [7.247, 0.33, 22.775], [5.498, 5.91, 24.592], [0.228, 3.05, 22.577], [3.745, 1.8, 24.161], [1.82, 9.874, 20.838], [1.994, 0.66, 24.578], [5.83, 8.943, 15.366], [5.493, 3.098, 24.546], [1.36, 1.904, 19.967], [2.004, 8.353, 24.524], [3.763, 8.302, 22.573], [0.24, 1.802, 24.16], [8.718, 7.198, 20.223], [3.754, 7.056, 24.161], [7.114, 8.928, 18.863], [9.0, 8.351, 24.538], [5.496, 4.467, 20.935], [2.0, 5.914, 24.584], [1.988, 3.1, 24.527], [5.499, 9.715, 23.057], [3.745, 5.537, 20.315], [8.996, 0.655, 24.586], [3.749, 0.33, 22.766], [5.504, 8.352, 24.536], [7.446, 0.388, 19.523], [2.434, 8.754, 19.072], [5.499, 4.464, 23.069], [3.001, 7.578, 17.558], [7.188, 3.513, 20.361], [2.256, 7.013, 20.334], [7.738, 5.03, 16.884], [5.491, 0.655, 24.584], [1.283, 10.275, 18.25], [9.274, 10.299, 18.364], [7.243, 1.802, 24.168], [7.727, 6.88, 17.541], [8.995, 9.714, 23.059], [9.685, 4.833, 16.49], [9.002, 5.908, 24.59], [3.753, 3.051, 22.58], [6.722, 0.91, 17.761], [3.751, 5.577, 22.776], [8.982, 8.226, 18.215], [9.128, 1.956, 20.008], [5.882, 9.724, 20.932], [5.785, 5.729, 16.283], [8.987, 3.098, 24.544], [7.241, 3.048, 22.583], [1.997, 9.719, 23.053], [8.972, 9.896, 20.902], [0.246, 5.576, 22.775], [5.906, 5.188, 14.367], [1.976, 4.435, 21.042], [0.211, 3.427, 20.46], [8.947, 4.425, 21.025], [0.209, 5.121, 19.322], [0.362, 7.859, 18.946], [0.164, 6.677, 20.578], [7.22, 3.933, 18.425], [0.243, 8.301, 22.576], [7.252, 7.055, 24.168], [0.171, 10.318, 16.533], [7.253, 8.3, 22.578], [6.185, 1.807, 20.257], [9.74, 8.525, 16.353], [3.997, 9.934, 18.918], [7.228, 3.725, 15.308], [1.637, 5.687, 17.467], [5.785, 2.108, 16.235], [0.259, 7.757, 13.946], [1.997, 2.402, 14.498], [3.821, 1.104, 20.342], [10.105, 5.558, 12.913], [5.391, 7.828, 17.276], [2.402, 0.308, 13.473], [9.951, 1.464, 15.784], [10.101, 3.432, 14.786], [1.436, 9.631, 15.21], [7.494, 6.43, 14.145], [4.328, 3.813, 14.89], [4.92, 6.622, 13.151], [1.774, 4.777, 15.374], [7.341, 6.982, 12.099]]}, "structure_after_r2SCAN": {"cell_angstrom": [10.5, 10.5, 30.0], "elements": "O O O O O O Si Si Si O O O Si O Si Si Si Si O O O O O Si O O O Si O O Si O O O Si O O O Si O O Si O O O O O Si Si O Si O O O O O Si O O Si O Si O Si Si Si O O Si O O O O Hf Hf O Hf Hf O O Hf O O O Hf O O O O O O O Hf O Hf O O O O O Hf Hf O O O Hf Hf Hf O Hf O Hf O O O Hf O Hf O O O O O Hf O O O O O Hf O O Hf O Hf O O O Hf O O Hf Hf O O O O O La La La O La O La La O La O O O O O La", "tags": "11001100000011010001100001110101101101101100000100001011100001010101011112222112122221212122212121222122211211112112121221211112221211111111221211111111111111111111", "positions_angstrom": [[0.914, 4.304, 10.989], [3.151, 5.518, 10.824], [2.245, 6.961, 6.194], [9.739, 0.756, 5.408], [3.757, 0.564, 9.755], [9.066, 8.33, 11.695], [4.377, 3.445, 6.976], [8.325, 4.834, 6.756], [2.793, 5.748, 7.122], [3.972, 4.904, 6.343], [1.731, 2.239, 9.046], [9.006, 8.667, 5.735], [5.663, 10.037, 13.9], [4.693, 9.047, 13.025], [6.05, 4.673, 8.984], [7.288, 0.528, 11.643], [5.438, 9.182, 6.812], [8.047, 7.608, 6.532], [8.058, 1.578, 7.178], [3.344, 2.991, 10.887], [4.081, 7.818, 10.889], [2.16, 9.079, 7.945], [0.265, 2.458, 6.984], [9.608, 6.411, 8.767], [4.755, 3.789, 8.536], [7.043, 3.867, 9.958], [2.262, 8.067, 13.012], [9.883, 9.692, 11.327], [3.973, 8.956, 6.136], [8.975, 3.822, 11.787], [6.451, 1.424, 7.056], [7.019, 2.094, 11.932], [2.523, 4.254, 13.058], [10.213, 9.863, 7.615], [10.06, 5.029, 11.503], [1.791, 1.026, 11.43], [1.187, 9.284, 5.537], [5.562, 6.057, 9.694], [2.915, 3.678, 14.566], [9.506, 5.06, 7.868], [9.394, 5.97, 10.311], [2.478, 4.222, 11.47], [5.422, 9.258, 8.455], [1.712, 4.614, 7.594], [3.032, 2.526, 6.862], [6.487, 8.022, 6.406], [5.645, 2.652, 6.344], [3.978, 6.513, 9.919], [9.346, 2.083, 6.318], [3.34, 6.514, 8.435], [2.411, 8.58, 6.409], [6.914, 4.845, 7.603], [7.094, 10.188, 13.039], [8.411, 7.38, 8.141], [0.385, 9.473, 10.054], [8.746, 0.338, 10.994], [2.634, 1.653, 10.267], [0.404, 7.352, 8.538], [8.251, 6.157, 5.819], [1.647, 2.975, 7.616], [6.047, 0.08, 6.252], [3.748, 7.756, 12.563], [5.942, 1.275, 8.589], [7.367, 3.63, 11.53], [10.173, 9.781, 5.994], [5.242, 0.083, 9.405], [8.738, 3.546, 5.834], [6.153, 10.307, 10.717], [0.667, 8.96, 8.558], [6.525, 4.7, 12.343], [0.125, 9.995, 12.706], [4.942, 0.97, 13.951], [5.207, 7.663, 19.69], [2.009, 5.217, 22.839], [9.006, 5.211, 22.845], [0.257, 1.075, 22.548], [0.262, 7.8, 23.94], [6.784, 8.607, 20.397], [3.452, 5.428, 18.489], [7.26, 6.326, 22.56], [0.137, 0.926, 19.723], [7.26, 1.077, 22.554], [5.511, 6.657, 24.372], [0.241, 3.797, 22.356], [3.758, 2.547, 23.94], [1.839, 10.515, 20.552], [2.007, 1.407, 24.357], [6.07, 9.627, 15.395], [5.506, 3.845, 24.325], [1.418, 2.537, 19.727], [2.017, 9.1, 24.304], [3.776, 9.049, 22.352], [0.253, 2.549, 23.939], [8.715, 7.839, 20.029], [3.767, 7.802, 23.94], [7.096, 9.561, 18.692], [9.013, 9.098, 24.317], [5.543, 5.212, 20.718], [2.013, 6.66, 24.363], [2.0, 3.847, 24.306], [5.512, 10.462, 22.836], [3.752, 6.253, 20.148], [9.009, 1.402, 24.365], [3.761, 1.077, 22.546], [5.517, 9.099, 24.315], [7.469, 1.052, 19.369], [2.338, 9.328, 18.736], [5.512, 5.211, 22.848], [2.992, 8.133, 17.266], [7.231, 4.217, 20.163], [2.215, 7.684, 20.067], [7.805, 5.629, 16.633], [5.503, 1.402, 24.363], [1.2, 10.864, 17.956], [9.258, 10.92, 18.167], [7.256, 2.548, 23.947], [7.693, 7.444, 17.378], [9.008, 10.461, 22.838], [9.762, 5.686, 16.031], [9.015, 6.655, 24.369], [3.766, 3.798, 22.359], [6.735, 1.523, 17.598], [3.764, 6.324, 22.555], [8.913, 8.821, 18.035], [9.176, 2.619, 19.823], [5.881, 10.456, 20.704], [5.85, 6.19, 16.056], [8.999, 3.845, 24.323], [7.254, 3.795, 22.362], [2.01, 10.466, 22.832], [8.98, 10.584, 20.686], [0.258, 6.323, 22.554], [5.858, 5.372, 14.242], [1.859, 5.255, 20.818], [0.221, 4.015, 20.22], [9.046, 5.193, 20.802], [0.217, 5.604, 18.929], [0.318, 8.316, 18.591], [0.161, 7.121, 20.245], [7.53, 4.644, 18.281], [0.256, 9.048, 22.354], [7.264, 7.802, 23.947], [-0.055, 10.91, 16.279], [7.266, 9.046, 22.357], [6.231, 2.532, 20.019], [9.406, 9.216, 16.111], [3.98, 10.389, 18.62], [7.471, 4.226, 15.093], [1.726, 6.176, 17.185], [6.71, 1.957, 15.482], [-0.191, 8.097, 13.969], [2.138, 2.263, 14.667], [3.91, 1.586, 19.993], [10.264, 5.772, 12.9], [5.372, 8.305, 17.161], [2.458, 0.255, 13.445], [9.434, 1.917, 15.443], [10.214, 3.966, 14.616], [1.154, 9.906, 15.118], [7.327, 6.84, 13.792], [4.537, 3.801, 14.764], [4.571, 6.51, 13.147], [1.986, 4.662, 15.499], [6.992, 7.369, 11.818]]}, "run_times": ["melt and quench of 2 cells with the learned potential PET-MAD, 64 runs (164 atoms): 2,375 to 5,383 s each on 4 vCPUs (AMD EPYC, Intel Xeon).", "r²SCAN relaxation, 128 runs (164 atoms): 133 to 978 s each on 16 vCPUs (AMD EPYC, Intel Xeon).", "HSE06 single point, 4 runs (164 atoms): 462 to 799 s each on 16 vCPUs (AMD EPYC, Intel Xeon)."]}